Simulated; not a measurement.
{"formula": "Au5Al3", "space_group": "Cm", "property": "plasma frequency and Fermi velocity", "method": {"name": "r²SCAN", "program": "The DFT code and BoltzTraP2 26.3.1", "known_error": "In our tests on 28 metals, its plasma frequencies missed the measured ones by 13% in the median and were mostly too high, most of all in the magnets Fe and FeSn, at 1.7 and 2.6 times the measured."}, "notes": ["BoltzTraP2 interpolated the bands from 597 irreducible k-points. The sums over the Fermi surface are at 300 K, without spin–orbit coupling. The plasma frequency is Drude's, unscreened. All electrons are taken to have one mean free path λ, which isn't calculated. Correlations that make electrons heavier are left out."], "caution": "The crystal's structure or ground state is in some doubt; see the notes after the results.", "structure": {"cell": {"a": 6.661, "b": 12.664, "c": 7.048, "beta": 108.56}, "sites": [["Au", "2a", 0.0586, 0, 0.0205], ["Au", "2a", 0.5, 0, 0], ["Au", "4b", 0.1104, 0.1106, 0.39], ["Au", "4b", 0.1331, 0.3887, 0.6766], ["Au", "4b", 0.2279, 0.1767, 0.8193], ["Au", "4b", 0.5014, 0.1844, 0.2392], ["Al", "2a", -0.0159, 0, 0.6493], ["Al", "2a", 0.4353, 0, 0.3536], ["Al", "4b", 0.2855, 0.3506, 0.0583], ["Al", "4b", 0.3701, 0.2724, 0.5378]], "relaxed_in": "r²SCAN", "starting_structure": "a calculated one from the Alexandria database"}, "values": {"plasma_frequency_eV": 4.49, "rms_fermi_velocity_1e5_m_per_s": 8.1, "resistivity_times_mean_free_path_1e-16_ohm_m2": 20.8, "lowest_plasma_frequency_eV": 3.39, "highest_plasma_frequency_eV": 5.14, "resistivity_times_mean_free_path_along_best_axis_1e-16_ohm_m2": 16.1, "resistivity_times_mean_free_path_along_worst_axis_1e-16_ohm_m2": 34.2}, "ground_state": {"method": "r²SCAN", "program": "dft", "energy_above_hull_meV_per_atom": 54, "magnetic_order": "none"}, "notes_on_the_results": {"notes": ["The plasma frequency is 5.14 eV at 6° from a, 4.75 at 6° from the normal to the ab plane and 3.39 along b, with a root mean square of 4.49. On their own k-mesh, these sums have 0.21 states per eV and atom at the Fermi level.", "The resistivity times λ is 16.1 × 10⁻¹⁶ Ω m² at 4° from a, 19.0 at 4° from the normal to the ab plane and 34.2 along b, with a harmonic mean of 20.8.", "The remaining notes are on the crystal's structure and ground state.", "The crystal's relaxation moved far from the starting structure.", "Another structure of this formula, one from Alexandria in space group P4/mmm, lies 7 meV per atom below the crystal."]}, "run_times": {"this_property": ["r²SCAN single point with band energies, 5 runs (16 atoms, 192 k-points): from 33 s (bands at 94 k-points) to 4.4 min (bands at 320 k-points) on 16 vCPUs (Intel Xeon), summing to 8.7 min.", "BoltzTraP2, band interpolation and Boltzmann transport, 3 runs (16 atoms, 6 bands): from 5 s (94 irreducible k-points) to 7 s (597 irreducible k-points) on 4 vCPUs (AMD EPYC), summing to 18 s.", "Together these used 2.3 vCPU-hours."]}}